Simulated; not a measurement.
{"formula": "C24H46Cl2P2Pd", "space_group": "P-1", "property": "relaxed structure and formation energy", "method": {"name": "r²SCAN+rVV10", "program": "dft", "known_error": "On molecular and organic crystals with hydrogen in our tests, none with a Hubbard U, it put 14 formation energies 0.1 eV per atom below their measured enthalpies, and made volumes 5% too small, on average. Its competing phases and elements may have used any of our builds. Put on one zero, their energies agreed within 0.13 meV per atom in nine of ten, but about one magnetic run in fifty ended in another state."}, "notes": ["The hull is built from a list of measured and predicted phases of these elements, in the same method. Most of those were relaxed by a learned potential and then loosely by DFT, which in a few left the potential's cell as it was.", "In our tests the cohesive energies of 22 transition metals missed by 0.4 eV per atom on average, and a compound carries its elements' errors in proportion.", "The formation energy leaves out zero-point energy, which matters with so much hydrogen.", "The cohesive energy is relative to free atoms, and not to free molecules.", "An organic compound can lie far above the hull and still keep, since its bonds change only over high barriers.", "The groups are judged by their atoms' distances, and leave out bonds to metals.", "A label such as C1 counts that element's sites, in the structure's order.", "Our list of phases has no other structure of this formula, so none was compared.", "In a crystal of molecules, the gap in r²SCAN+rVV10 was typically 35 to 45% narrower than by G₀W₀ in our tests."], "structure": {"cell": {"a": 8.122, "b": 9.152, "c": 9.22, "alpha": 85.88, "beta": 65.59, "gamma": 86.96}, "sites": [["Pd", "1a", 0, 0, 0], ["C", "2i", 0.0098, 0.3421, 0.8006], ["C", "2i", 0.0197, 0.7889, 0.428], ["C", "2i", 0.1047, 0.2639, 0.644], ["C", "2i", 0.0945, 0.5148, 0.2081], ["C", "2i", 0.1861, 0.8711, 0.3102], ["C", "2i", 0.2505, 0.6879, 0.8697], ["C", "2i", 0.2565, 0.5271, 0.2509], ["C", "2i", 0.2968, 0.8016, 0.1494], ["C", "2i", 0.3356, 0.7811, 0.7133], ["C", "2i", 0.386, 0.6514, 0.1618], ["C", "2i", 0.4069, 0.6793, 0.5753], ["C", "2i", 0.4849, 0.877, 0.7106], ["P", "2i", 0.1423, 0.7889, 0.0513], ["H", "2i", -0.0001, 0.4375, 0.2951], ["H", "2i", 0.0594, 0.1386, 0.4767], ["H", "2i", 0.0615, 0.6962, 0.4872], ["H", "2i", 0.1129, 0.3656, 0.8427], ["H", "2i", 0.1446, 0.9813, 0.2824], ["H", "2i", 0.1403, 0.4633, 0.0939], ["H", "2i", 0.1413, 0.6246, 0.8669], ["H", "2i", 0.1821, 0.1701, 0.6671], ["H", "2i", 0.2039, 0.3374, 0.5562], ["H", "2i", 0.2086, 0.5373, 0.3791], ["H", "2i", 0.2282, 0.8529, 0.7019], ["H", "2i", 0.2775, 0.885, 0.368], ["H", "2i", 0.2982, 0.6164, 0.5714], ["H", "2i", 0.3323, 0.4225, 0.227], ["H", "2i", 0.3509, 0.6087, 0.8812], ["H", "2i", 0.4037, 0.8774, 0.0774], ["H", "2i", 0.4099, 0.1884, 0.2675], ["H", "2i", 0.4321, 0.959, 0.8006], ["H", "2i", 0.4745, 0.6204, 0.041], ["H", "2i", 0.4773, 0.6657, 0.2197], ["H", "2i", 0.4724, 0.7404, 0.4608], ["H", "2i", 0.45, 0.0649, 0.4059], ["H", "2i", 0.5067, 0.6008, 0.5886], ["Cl", "2i", 0.2044, 0.1538, 0.025]], "relaxed_in": "r²SCAN+rVV10", "before_relaxation": {"source": "a measured one from the Crystallography Open Database", "space_group": "P-1", "cell": {"a": 8.361, "b": 9.173, "c": 9.391, "alpha": 85.75, "beta": 64.86, "gamma": 86.81}, "sites": [["Pd", "1a", 0, 0, 0], ["C", "2i", 0.005, 0.342, 0.8022], ["C", "2i", 0.0194, 0.7911, 0.4207], ["C", "2i", 0.0996, 0.2646, 0.6484], ["C", "2i", 0.0997, 0.5166, 0.2068], ["C", "2i", 0.1817, 0.8766, 0.3034], ["C", "2i", 0.2502, 0.6897, 0.8699], ["C", "2i", 0.2583, 0.5321, 0.2475], ["C", "2i", 0.2908, 0.8079, 0.145], ["C", "2i", 0.3349, 0.7848, 0.7164], ["C", "2i", 0.3817, 0.6597, 0.1569], ["C", "2i", 0.4026, 0.6862, 0.5782], ["C", "2i", 0.485, 0.8768, 0.711], ["P", "2i", 0.1415, 0.7904, 0.0498], ["H", "2i", 0.0167, 0.4477, 0.2867], ["H", "2i", 0.0528, 0.1447, 0.4932], ["H", "2i", 0.0618, 0.7063, 0.4681], ["H", "2i", 0.0966, 0.3679, 0.8376], ["H", "2i", 0.1404, 0.9754, 0.2817], ["H", "2i", 0.1436, 0.4715, 0.1039], ["H", "2i", 0.1619, 0.6276, 0.8614], ["H", "2i", 0.1694, 0.1806, 0.6668], ["H", "2i", 0.1839, 0.3331, 0.5691], ["H", "2i", 0.2126, 0.5457, 0.3618], ["H", "2i", 0.2416, 0.8527, 0.7071], ["H", "2i", 0.2609, 0.889, 0.3554], ["H", "2i", 0.303, 0.6369, 0.5755], ["H", "2i", 0.3292, 0.4396, 0.2258], ["H", "2i", 0.343, 0.624, 0.8805], ["H", "2i", 0.3846, 0.8778, 0.0778], ["H", "2i", 0.4239, 0.1877, 0.2764], ["H", "2i", 0.4383, 0.9443, 0.7964], ["H", "2i", 0.457, 0.6302, 0.0487], ["H", "2i", 0.4608, 0.6738, 0.2085], ["H", "2i", 0.4619, 0.7453, 0.4797], ["H", "2i", 0.4633, 0.0673, 0.3905], ["H", "2i", 0.4864, 0.613, 0.5904], ["Cl", "2i", 0.2033, 0.1527, 0.013]]}}, "values": {"formation_energy_eV_per_atom": -0.198, "energy_above_hull_meV_per_atom": 54, "cohesive_energy_eV_per_atom": 4.29, "band_gap_eV": 2.98, "gap_is_direct": true, "least_direct_gap_eV": 2.98, "density_g_per_cm3": 1.53, "volume_Å3_per_atom": 8.3, "magnetic_order": "none", "covalent_groups_of_non_metals_per_formula_unit": {"C12H23P": 2}, "dimensions_of_bonding": 0, "is_polar": false, "nearest_neighbours_Å": {"C–H": 1.09, "C–P": 1.83, "Pd–Cl": 2.32, "Pd–P": 2.32}, "neighbours": {"Pd": "2 P at 2.32 Å and 2 Cl at 2.32 Å [PdP₂Cl₂ square, angles 87 to 93°]", "C1 and C8": "1 H at 1.09 Å, 2 C at 1.54 Å (C–C–C 115 to 116°) and 1 P at 1.83 to 1.84 Å", "C2, C3, C4, C5, C7 and C10": "2 H at 1.09 to 1.10 Å (105 to 106° apart) and 2 C at 1.53 to 1.54 Å (C–C–C 115 to 117°)", "C6": "2 H at 1.09 Å (107° apart), 1 C at 1.53 Å and 1 P at 1.83 Å (C–C–P 116°)", "C9": "1 H at 1.10 Å and 3 C at 1.53 Å", "C11 and C12": "3 H at 1.09 to 1.10 Å and 1 C at 1.53 Å", "P": "3 C (2 at 1.83 and 1 at 1.84 Å) and 1 Pd at 2.32 Å", "H1, H2, H3, H4, H5, H6, H7, H8, H9, H10, H11, H12, H13, H14, H15, H16, H17, H18, H19, H20, H21, H22 and H23": "1 C at 1.09 to 1.10 Å", "Cl": "1 Pd at 2.32 Å"}, "lowest_mixture_of_other_formulas": [{"formula": "CH4", "space_group": "I-43m", "share_of_atoms": 0.428, "formation_energy_eV_per_atom": -0.258, "structure_is_from": "the Materials Project"}, {"formula": "C4H12PCl", "space_group": "P6_3mc", "share_of_atoms": 0.4, "formation_energy_eV_per_atom": -0.318, "structure_is_by_analogy": true}, {"formula": "C", "share_of_atoms": 0.146}, {"formula": "Pd3P", "space_group": "Pnma", "share_of_atoms": 0.018, "formation_energy_eV_per_atom": -0.513, "structure_is_from": "the Materials Project"}, {"formula": "HCl", "space_group": "Cmc2_1", "share_of_atoms": 0.009, "formation_energy_eV_per_atom": -0.632, "structure_is_from": "the Materials Project"}], "energy_above_that_mixture_meV_per_atom": 54}, "measured": ["Measured at 100 K: a = 8.361 Å, b = 9.173 Å, c = 9.391 Å, α = 85.75°, β = 64.86° and γ = 86.81° (Lister et al., Organometallics, 2014; COD 4082499). The relaxed volume is 4.3% smaller. In the measured cell, the relaxed fractional coordinates put every atom but H within 0.12 Å of its measured place, and every H within 0.22 Å. A measured place of H is often rough, above all where it was found with X-rays, which hardly see H and put it too near the atom that it is bonded to."], "notes_on_the_results": {"notes": ["DFT reaches this structure both by itself and after a learned potential has taken the relaxation's first steps. No distortion of lower symmetry was looked for, except any that an order of spins or orbitals brings, so the crystal may be unstable against one.", "The strongest bonds, judged by their lengths, form separate PdC₂₄P₂H₄₆Cl₂ groups, and the shortest contact between those is H–H at 2.16 Å. Between atoms other than H it is C–C at 3.56 Å.", "The formation energy is relative to fcc Pd (ferromagnetic in r²SCAN+rVV10, unlike the real metal; the moments lower that metal by about 10 meV per Pd atom), graphite, black P (measured enthalpies usually start from red P or else from white P, which lies higher), H₂ molecules and Cl₂ molecules.", "No moments survive from a start with parallel spins.", "The band gap is direct, at a point near k = (0.2, −0.17, 0.21). The valence bands are as high at Γ, to within 0.01 eV. The conduction bands are as low at a point near k = (0.27, −0.17, 0.38), to within 0.01 eV. Here k is in the reciprocal axes of the conventional cell."]}, "run_times": {"relaxation_and_ground_state": ["The learned potential PET-MAD, first guess at the structure, which DFT may not use (75 atoms): 51 s on 4 vCPUs (AMD EPYC).", "r²SCAN+rVV10 single point, 2 runs (75 atoms, spin-polarised): 19 s (3×3×3 k-mesh) and 20 s (18 k-points) on 16 vCPUs.", "r²SCAN+rVV10 relaxation, 4 runs (75 atoms): from 17 s (12 k-points, 6 steps) to 36 s (18 k-points, 10 steps) on 16 vCPUs, summing to 1.7 min.", "r²SCAN+rVV10 single point with band energies, 2 runs (75 atoms, 3×3×3 k-mesh): 13 s (bands at 37 k-points) and 27 s (bands at 107 k-points) on 16 vCPUs (AMD EPYC).", "Together these used 52 vCPU-minutes."]}}